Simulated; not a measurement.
{"reaction": "Mo(Me-amd)3 + H2 → MoH(Me-amd)2 + HMe-amd", "what": "Exchange of Me-amd in tris(N,N'-dimethylacetamidinato)molybdenum with H2, in the gas", "ligands": {"Me-amd": "N,N'-dimethylacetamidinato"}, "about": "Each species is calculated as one uncharged molecule in vacuum, in its lowest form found, whatever its form in a real solid, liquid or vapour. Molecules are chosen to fill series, and some have never been made.", "series": ["Exchange of X in MoX3 with H2, in the gas"], "method": {"program": "The DFT code, in Gaussian basis sets, with all electrons and scalar relativity (X2C).", "structures": "Shapes, conformers and spins were searched with the learned potential OrbMol-v2. The lowest few of each spin were then relaxed in PBE0-D3(BJ), which also gave the harmonic vibrations. That used x2c-TZVPPall on C and H, and the energies' basis on other atoms.", "energies": "Single points on those structures, each with a search for lower electronic states, in x2c-TZVPPall (quadruple zeta from K on) with added diffuse functions, and with no counterpoise correction. Open shells are unrestricted, and so is a singlet where that lowers it. Each species has the spin that is lowest in ωB97M-V, which is the main method. ωB97M(2) is a double hybrid. Its second-order term can fail badly for a partly filled d shell, above all in the first row.", "thermal_terms": "An ideal gas at 1 bar, of rigid rotors with PBE0-D3(BJ)'s unscaled harmonic vibrations. The entropy of modes under about 100 cm⁻¹ is damped by Grimme's formula. Only one conformer counts, so entropies and free energies of floppy molecules are rough. All the methods share these terms, and the spin–orbit shift.", "charges_and_bond_orders": "Intrinsic charges and spin populations come from the DFT code's own form of intrinsic atomic orbitals, and bond orders are Wiberg–Mayer indices in similar orbitals.", "spin_orbit_coupling": "Its shift is that of self-consistent two-component PBE0, in a triple-zeta basis with spin–orbit core potentials on heavy atoms. A light degenerate radical has its first-order lowering instead, and a free F, Cl or Br atom has its hydride's shift plus that lowering (an atom's from the DFT code's built-in PBE atom)."}, "check_against_measurements": "This reaction counts as unchecked, as the check had too few cases like it. On 30 measured exchange enthalpies (nearly all the mean, per ligand, of replacing all of a centre's halides, methyls or hydrides with HF or water), ωB97M-V is off by a mean of 5 kJ/mol (11%), and passes the marks that were set beforehand.", "check_of_the_search": "Of 139 random reactions that were searched again, with 2.5 times the effort and other random starts, 0 of 263 species and 2 of 32 saddles came out over 4 kJ/mol lower. The largest fall in a barrier was 41 kJ/mol (13%). The reaction enthalpies moved by a mean of 0.1 kJ/mol (0.04%). That leaves out 1 whose repeat hadn't ended.", "products_less_reactants": {"enthalpy_at_298_K_kJ_per_mol": {"ωB97M-V": 132.4, "PBE0-D3(BJ)": 124.8, "r²SCAN-D4": 138.0, "ωB97M(2)": 144.1}, "agreement": "The 4 values agree on its sign. They span 19 kJ/mol, or 15% of ωB97M-V's.", "its_parts_kJ_per_mol": {"ωB97M-V electronic energy": 120.8, "spin–orbit shift": 0.0, "PBE0-D3(BJ) zero-point energy": 19.5, "heating to 298 K": -7.9}, "PBE0-D3(BJ)_entropy_at_298_K_J_per_mol_K": 70, "ωB97M-V_Gibbs_energy_at_1_bar_kJ_per_mol": {"298 K": 111, "500 K": 93, "700 K": 75}, "D3(BJ)_dispersion's_part_of_PBE0's_value_kJ_per_mol": 20.2}, "barrier": {"path": "One step, in the reactant's spin, in which one molecule of the co-reactant binds to the centre, and passes a hydrogen to the leaving ligand's donor atom. No other mechanism was searched, and one may be faster. Oxidative addition followed by reductive elimination, a common path on a centre with d electrons to spare, wasn't searched.", "search": "It's the lowest found in 32 tries with the learned potential OrbMol-v2, refined in PBE0-D3(BJ). Only the potential's own saddle, which lies close by, was followed downhill to both sides.", "check_against_measurements": "This kind of step is unchecked, as the check had no such case. A check on 9 measured activation energies (of β-hydride elimination from alkyls of B, Al and Ga, and of the decay of SiH4, Si2H6 and GeH4) missed its marks, as only 5 gave a saddle in PBE0. With ωB97M-V added for such saddles, 9 of the same cases give one, and ωB97M-V is off by a mean of 10 kJ/mol (6.3%), and most on Si2H6, whose saddle lies under its products. Its changes between like molecules are 83% off, and too few are clear for a verdict.", "from_the_separate_reactants_to_the_saddle_without_tunnelling": {"enthalpy_at_298_K_kJ_per_mol": {"ωB97M-V": 152.4, "PBE0-D3(BJ)": 141.4, "r²SCAN-D4": 143.3, "ωB97M(2)": 156.2}, "agreement": "The 4 values agree on its sign. They span 15 kJ/mol, or 10% of ωB97M-V's.", "its_parts_kJ_per_mol": {"ωB97M-V electronic energy": 148.4, "spin–orbit shift": 0.0, "PBE0-D3(BJ) zero-point energy": 13.5, "heating to 298 K": -9.4}, "PBE0-D3(BJ)_entropy_at_298_K_J_per_mol_K": -124, "ωB97M-V_Gibbs_energy_at_1_bar_kJ_per_mol": {"298 K": 189, "500 K": 214, "700 K": 238}, "D3(BJ)_dispersion's_part_of_PBE0's_value_kJ_per_mol": -10.2}, "saddle_in_PBE0-D3(BJ)": {"imaginary_wavenumber_cm⁻¹": 1084, "breaking": [{"bond": "H–H", "length_Å": 1.011, "order": 0.45}, {"bond": "Mo–N", "length_Å": 2.218, "order": 0.4}], "forming": [{"bond": "N–H", "length_Å": 1.379, "order": 0.35}, {"bond": "Mo–H", "length_Å": 1.903, "order": 0.31}], "moving_hydrogen's_intrinsic_charge_e": 0.18, "centre's_intrinsic_charge_e": 1.14, "atoms_Å": "Mo 0.000 0.000 0.000; C 2.928 -0.122 1.694; N 1.865 -0.593 0.860; C 1.809 -1.819 0.372; C 2.844 -2.863 0.640; N 0.728 -1.989 -0.375; C 0.346 -3.231 -0.974; H 2.857 -0.508 2.720; H 2.883 0.965 1.730; H 3.917 -0.393 1.306; H 2.590 -3.812 0.172; H 2.956 -3.018 1.715; H 3.814 -2.536 0.260; H 1.070 -3.588 -1.718; H 0.201 -4.035 -0.240; H -0.604 -3.093 -1.490; C -1.292 -1.255 2.839; N -1.321 -0.743 1.502; C -2.386 -0.734 0.723; C -3.748 -1.185 1.145; N -2.095 -0.278 -0.489; C -3.080 -0.128 -1.517; H -0.304 -1.072 3.260; H -1.470 -2.337 2.883; H -2.021 -0.767 3.497; H -3.763 -1.455 2.198; H -4.062 -2.055 0.563; H -4.484 -0.397 0.977; H -3.936 -0.797 -1.384; H -2.642 -0.359 -2.491; H -3.468 0.897 -1.574; C 0.025 1.226 -2.863; N 0.839 1.196 -1.669; C 2.159 1.598 -1.748; C 2.821 1.549 -3.102; N 2.746 1.978 -0.682; C 4.130 2.361 -0.741; H 0.102 0.305 -3.454; H -1.020 1.332 -2.566; H 0.261 2.072 -3.515; H 3.868 1.265 -2.994; H 2.337 0.840 -3.770; H 2.801 2.532 -3.580; H 4.793 1.517 -0.980; H 4.437 2.741 0.234; H 4.334 3.150 -1.477; H -0.274 1.862 0.282; H 0.235 1.805 -0.590"}}, "rates": {"method": "Transition-state theory for this one path, with no tunnelling or recrossing, for a free precursor molecule in 100 Pa of the co-reactant. It's capped where the step or its reverse would outrun the collisions of hard spheres 5 Å across. Oxidative addition followed by reductive elimination, a common path on a centre with d electrons to spare, wasn't searched. It's the forward rate alone, in the high-pressure limit, so a small molecule at a reactor's pressure can be far slower, and a surface far faster. The rates aren't checked against measurements, and an error of 10 kJ/mol changes one 8-fold at 300 °C. The methods share their entropies, whose error can be tenfold too, and isn't in the spread.", "200 °C": {"log10_of_the_rate_per_s": {"ωB97M-V": -13.2, "PBE0-D3(BJ)": -12.0, "r²SCAN-D4": -12.2, "ωB97M(2)": -13.7}, "spread_across_methods_in_powers_of_ten": 1.6, "in_ωB97M-V": {"set_by": "the saddle", "ΔH_kJ_per_mol": 149, "log10_of_the_prefactor_of_exp(−ΔH/RT)_per_s": 3.3}}, "300 °C": {"log10_of_the_rate_per_s": {"ωB97M-V": -10.2, "PBE0-D3(BJ)": -9.2, "r²SCAN-D4": -9.4, "ωB97M(2)": -10.6}, "spread_across_methods_in_powers_of_ten": 1.3, "in_ωB97M-V": {"set_by": "the saddle", "ΔH_kJ_per_mol": 148, "log10_of_the_prefactor_of_exp(−ΔH/RT)_per_s": 3.3}}, "400 °C": {"log10_of_the_rate_per_s": {"ωB97M-V": -8.1, "PBE0-D3(BJ)": -7.2, "r²SCAN-D4": -7.4, "ωB97M(2)": -8.4}, "spread_across_methods_in_powers_of_ten": 1.1, "in_ωB97M-V": {"set_by": "the saddle", "ΔH_kJ_per_mol": 148, "log10_of_the_prefactor_of_exp(−ΔH/RT)_per_s": 3.4}}}, "species": [{"species": "Mo(Me-amd)3", "name": "tris(N,N'-dimethylacetamidinato)molybdenum", "formula": "C12H27MoN6", "spin": "quartet", "⟨S²⟩_in_ωB97M-V": 3.762, "spins_tried": ["doublet", "quartet"], "electronic_energies_of_other_low_spins_over_this_one_kJ_per_mol": {"doublet": {"ωB97M-V": 60.5, "PBE0-D3(BJ)": 58.7, "r²SCAN-D4": 51.0, "ωB97M(2)": 33.8}}, "starts_relaxed": {"by the learned potential": 38, "by DFT, until clearly higher": 3}, "in_PBE0-D3(BJ)": {"bonds_to_the_centre": [{"ligand": "Me-amd", "count": 3, "binds": "by 2 of its 2 possible donor atoms", "distances_Å": {"Mo–N": [2.158, 2.158]}, "sum_of_those_bonds'_orders": 0.92, "ligand's_intrinsic_charge_e": -0.4}], "angles_degrees": {"N–Mo–N": [61, 93, 94, 104, 160]}, "centre's_charge_e": {"intrinsic": 1.21, "Bader": 1.86}, "centre's_intrinsic_spin_population": 2.8, "dipole_moment_D": 0.06, "highest_filled_level_eV": -4.05, "orbital_gap_eV": 3.72, "zero_point_energy_kJ_per_mol": 1028.0, "entropy_at_298_K_J_per_mol_K": 758, "strongest_harmonic_infrared_bands_[cm⁻¹,km/mol]": [[1261, 280], [1430, 326], [1596, 982], [2976, 438], [2984, 357]], "atoms_Å": "Mo 0.000 0.000 0.000; C 3.212 -0.387 1.077; N 1.853 -0.748 0.816; C 1.407 -1.990 0.920; C 2.243 -3.123 1.423; N 0.151 -2.090 0.518; C -0.622 -3.293 0.595; H 3.565 -0.731 2.058; H 3.302 0.699 1.060; H 3.908 -0.781 0.322; H 1.689 -4.059 1.437; H 2.597 -2.913 2.435; H 3.128 -3.249 0.794; H -0.178 -4.126 0.034; H -0.780 -3.633 1.626; H -1.605 -3.104 0.165; C -1.108 0.613 3.159; N -1.189 0.484 1.736; C -2.313 0.583 1.046; C -3.648 0.937 1.620; N -2.118 0.333 -0.239; C -3.147 0.477 -1.223; H -0.064 0.527 3.459; H -1.662 -0.171 3.692; H -1.471 1.583 3.524; H -3.593 1.113 2.692; H -4.365 0.133 1.435; H -4.042 1.834 1.137; H -4.060 -0.076 -0.969; H -2.785 0.089 -2.175; H -3.433 1.525 -1.388; C 1.252 -0.701 -3.094; N 0.790 0.104 -2.005; C 0.931 1.420 -1.976; C 1.491 2.211 -3.114; N 0.522 1.926 -0.824; C 0.478 3.328 -0.536; H 2.348 -0.726 -3.169; H 0.917 -1.727 -2.945; H 0.865 -0.367 -4.066; H 1.525 3.274 -2.889; H 2.502 1.870 -3.350; H 0.886 2.064 -4.012; H 1.459 3.814 -0.614; H 0.134 3.463 0.490; H -0.217 3.876 -1.185"}}, {"species": "H2", "name": "hydrogen", "formula": "H2", "smiles": "[H][H]", "spin": "singlet"}, {"species": "MoH(Me-amd)2", "name": "bis(N,N'-dimethylacetamidinato)hydridomolybdenum", "formula": "C8H19MoN4", "spin": "quartet", "⟨S²⟩_in_ωB97M-V": 3.766, "spins_tried": ["doublet", "quartet"], "electronic_energies_of_other_low_spins_over_this_one_kJ_per_mol": {"broken-symmetry doublet (a mixture of spins, with ⟨S²⟩ = 1.60 in ωB97M-V)": {"ωB97M-V": 58.3, "PBE0-D3(BJ)": 58.9, "r²SCAN-D4": 57.3, "ωB97M(2)": 55.4}}, "starts_relaxed": {"by the learned potential": 66, "by DFT, until clearly higher": 4}, "in_PBE0-D3(BJ)": {"bonds_to_the_centre": [{"ligand": "H", "count": 1, "distances_Å": {"Mo–H": 1.686}, "bond_order": 0.93, "relaxed_force_constant_N_per_m": 204, "ligand's_intrinsic_charge_e": -0.19}, {"ligand": "Me-amd", "count": 2, "binds": "by 2 of its 2 possible donor atoms", "distances_Å": {"Mo–N": [2.154, 2.156]}, "sum_of_those_bonds'_orders": 0.92, "ligand's_intrinsic_charge_e": -0.4}], "angles_degrees": {"H–Mo–N": [94, 95], "N–Mo–N": [61, 118, 171]}, "centre's_charge_e": {"intrinsic": 0.97, "Bader": 1.58}, "centre's_intrinsic_spin_population": 2.97, "dipole_moment_D": 1.04, "highest_filled_level_eV": -4.29, "orbital_gap_eV": 3.58, "zero_point_energy_kJ_per_mol": 701.2, "entropy_at_298_K_J_per_mol_K": 599, "strongest_harmonic_infrared_bands_[cm⁻¹,km/mol]": [[420, 198], [1258, 207], [1433, 257], [1581, 654], [2990, 481]], "atoms_Å": "Mo 0.000 0.000 0.000; H -1.373 0.915 -0.347; C 1.894 2.144 -1.837; N 1.204 0.928 -1.526; C 0.806 0.078 -2.461; C 1.097 0.261 -3.915; N 0.081 -0.908 -1.954; C -0.561 -1.905 -2.759; H 2.822 1.973 -2.396; H 1.280 2.845 -2.418; H 2.166 2.647 -0.909; H 2.133 0.567 -4.065; H 0.463 1.055 -4.319; H 0.908 -0.647 -4.482; H -1.345 -1.491 -3.405; H 0.143 -2.455 -3.395; H -1.037 -2.635 -2.104; C -1.888 -2.158 1.827; N -0.942 -1.106 1.594; C -0.625 -0.201 2.507; C -1.158 -0.175 3.902; N 0.187 0.726 2.019; C 0.572 1.883 2.772; H -1.618 -2.790 2.681; H -1.921 -2.804 0.949; H -2.906 -1.785 1.993; H -1.940 0.585 3.982; H -0.373 0.092 4.610; H -1.585 -1.133 4.188; H 1.286 2.466 2.190; H -0.275 2.542 3.002; H 1.061 1.627 3.720"}}, {"species": "HMe-amd", "name": "N,N'-dimethylacetamidine", "formula": "C4H10N2", "smiles": "CN=C(C)NC", "spin": "singlet"}], "run_times": ["search over shapes, conformers and spins, with the learned potential OrbMol-v2, 4 runs (2 to 46 atoms): 10 to 639 s each on 4 vCPUs (AMD EPYC).", "PBE0-D3(BJ) relaxations and vibrations, in the DFT code (46 atoms): 3,632 s on 32 vCPUs (AMD EPYC).", "single points in four functionals, with PBE0's charges and bond orders, in the DFT code, 3 runs (46 to 48 atoms): 359 to 640 s each on 32 vCPUs (AMD EPYC).", "PBE0-D3(BJ) relaxations and vibrations, in the DFT code, 2 runs (2 to 16 atoms): 3 to 44 s each on 4 vCPUs (AMD EPYC).", "single points in four functionals, with PBE0's charges and bond orders, in the DFT code, 2 runs (2 to 16 atoms): 10 to 51 s each on 4 vCPUs (AMD EPYC).", "PBE0-D3(BJ) relaxations and vibrations, in the DFT code (32 atoms): 3,362 s on 16 vCPUs (AMD EPYC).", "single points in four functionals, with PBE0's charges and bond orders, in the DFT code, 2 runs (32 atoms): 454 to 825 s each on 16 vCPUs (AMD EPYC).", "PBE0 single points without and with spin–orbit coupling, in the DFT code, 3 runs (32 to 48 atoms): 213 to 320 s each on 16 vCPUs (AMD EPYC).", "PBE0 single points without and with spin–orbit coupling, in the DFT code, 2 runs (2 to 16 atoms): 3 to 6 s each on 4 vCPUs (AMD EPYC).", "search for the saddle point, with the learned potential OrbMol-v2 (48 atoms): 2,646 s on 4 vCPUs (AMD EPYC).", "PBE0-D3(BJ) saddle search and vibrations, in the DFT code (48 atoms): 639 s on 32 vCPUs (AMD EPYC)."]}